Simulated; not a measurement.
{"material": "amorphous Si₈₄B₁₆ oxynitride with 59% N", "nominal_atomic_percent": {"B": 6.44, "N": 35.23, "O": 24.49, "Si": 33.84}, "how_its_cells_were_made": "The learned potential PET-MAD-S 1.6 cooled 6 melts of about 98 atoms (starting temperature 4000 to 4300 K) at 110 to 120 K/ps, with its pressure corrected to DFT's, to 45% of their starting temperature, and then to 300 K in a few ps. VASP, in r²SCAN+rVV10 without spin, then relaxed each glass's atoms and volume at 0 K. Springs kept the hot anions from pairing. So fast a quench leaves more disorder than a real glass has, and the composition may really crystallise or unmix.", "caution": "Some of these results are doubtful; see the notes after them.", "cell": "Number 4 of 6. One cell's values scatter about the glass's.", "atoms_in_the_cell": {"B": 7, "N": 35, "O": 24, "Si": 33}, "structure": {"method": "A learned potential's quench, last relaxed in r²SCAN+rVV10 by our DFT code.", "cubic_cell_side_angstrom": 10.335, "positions_angstrom": {"B": [[3.97, 4.42, 3.42], [5.67, 0.78, 2.01], [5.06, 6.65, 2.12], [0.08, 4.05, 1.88], [3.54, 5.92, 8.87], [3.03, 0.85, 10.0], [3.99, 0.84, 7.73]], "N": [[3.02, 8.77, 5.6], [6.69, 5.77, 8.41], [2.07, 8.43, 8.16], [3.16, 1.56, 8.69], [9.75, 4.61, 5.52], [9.43, 9.91, 6.14], [4.19, 4.53, 4.91], [8.36, 1.19, 3.96], [7.02, 5.85, 4.98], [0.76, 9.34, 0.39], [3.55, 9.76, 10.23], [6.62, 1.91, 1.9], [4.34, 7.18, 8.85], [9.45, 6.03, 3.5], [4.86, 5.39, 2.79], [6.36, 3.29, 7.1], [5.71, 2.19, 4.48], [6.59, 3.87, 9.88], [6.34, 7.33, 2.35], [8.01, 5.93, 0.75], [3.97, 4.53, 8.47], [0.29, 5.25, 1.16], [2.8, 9.41, 2.53], [0.55, 7.4, 5.87], [5.78, 9.71, 1.78], [8.93, 8.02, 1.55], [10.15, 2.93, 2.41], [1.97, 3.65, 6.6], [3.35, 3.22, 3.01], [0.2, 0.17, 2.55], [7.48, 8.77, 4.48], [5.0, 9.46, 4.31], [9.88, 2.4, 7.29], [2.31, 1.38, 0.82], [5.98, 7.99, 6.81]], "O": [[2.86, 6.28, 6.66], [4.13, 7.4, 1.4], [1.16, 3.64, 9.18], [9.14, 2.25, 9.88], [6.97, 0.69, 6.18], [4.43, 1.12, 2.45], [4.44, 1.51, 6.65], [4.52, 2.65, 0.44], [9.87, 8.29, 8.36], [9.16, 4.66, 8.95], [4.35, 9.84, 7.83], [4.8, 7.07, 4.8], [8.46, 7.26, 6.57], [3.02, 0.98, 4.51], [6.73, 8.04, 9.8], [2.62, 4.18, 0.83], [1.74, 5.42, 4.51], [8.41, 0.31, 8.38], [6.52, 1.27, 9.77], [8.46, 0.04, 0.7], [0.44, 2.05, 4.8], [2.24, 6.04, 9.44], [0.64, 0.29, 8.33], [7.74, 3.79, 3.56]], "Si": [[5.42, 5.64, 4.45], [9.67, 8.27, 6.73], [8.1, 0.97, 9.79], [6.21, 8.83, 3.26], [2.76, 4.94, 5.72], [4.73, 8.43, 5.69], [2.73, 3.25, 8.16], [7.34, 7.53, 0.92], [9.67, 9.53, 1.36], [3.6, 8.75, 8.82], [5.8, 4.24, 8.3], [0.77, 9.13, 9.01], [6.02, 7.3, 8.44], [9.83, 3.21, 8.79], [4.14, 1.95, 3.85], [0.26, 6.0, 4.84], [9.34, 6.35, 1.78], [6.12, 2.55, 0.39], [3.2, 2.76, 1.36], [0.33, 3.19, 5.97], [1.64, 10.31, 1.6], [8.03, 10.3, 5.17], [7.11, 2.3, 3.48], [9.98, 1.57, 3.42], [3.29, 9.73, 4.17], [1.52, 4.92, 10.33], [5.95, 1.99, 6.2], [8.4, 4.96, 4.44], [7.18, 7.45, 5.64], [4.1, 9.06, 1.41], [9.68, 0.69, 7.45], [7.71, 5.1, 9.64], [2.08, 7.73, 6.55]]}}, "density": {"method": "The volume that VASP's r²SCAN+rVV10 gave after the learned potential's quench.", "known_error": "It was 4% from the measured density (root mean square) in 45 oxide glasses and dense films.", "g_per_cm3": 2.82}, "thermal_conductivity": {"method": "Calculated by the harmonic theory of Allen and Feldman, in r²SCAN+rVV10 without spin, by our plane-wave PAW DFT code. That relaxed the cell's atoms again at its volume, to 0.003 eV/Å, and found its force constants by perturbation theory, at 500 eV and Γ. They were interpolated to 4×4×4 wavevectors, with the long-ranged forces of the Born charges. A mode's diffusivity sums its couplings to the others by the heat flux, and we gave that sum's delta function a Gaussian's standard deviation of 1.9 meV, which is four spacings of the lower half of the modes. The modes have Bose–Einstein statistics, and the structure is frozen at every temperature. Anharmonicity, the long free paths of sound waves, any electrons' heat and a film's interfaces are left out.", "known_error": "It usually reads low, and it failed its check on films. For about 55 bulk oxide glasses at room temperature, it gave a median 0.8 of the measured value, and 0.65 to 1.1 for eight in ten. About a quarter of those were measured as diffusivities, which we multiplied by our own heat capacities. For 19 oxide and nitride films the median was 0.8 too, but that range was 0.5 to 1.6, and it predicted the changes between one laboratory's films no better than assuming none. In–Zn and In–Ga–Zn oxides read 0.45 to 0.75, and no oxide of Hf or Zr could be checked. Other temperatures are nearly unchecked, and the cold values can be much lower still, as Si₃N₄'s was at 100 K.", "cautions": ["Some of these results are doubtful; see the notes after them."], "at_300_k_w_per_m_k": 1.16, "along_x_y_and_z_at_300_k_w_per_m_k": [1.16, 1.18, 1.13], "by_temperature_w_per_m_k": {"100 K": 0.441, "150 K": 0.693, "200 K": 0.89, "250 K": 1.04, "300 K": 1.16, "400 K": 1.32, "500 K": 1.42, "600 K": 1.48}, "notes_on_the_results": {"cautions": ["In this cell, halving or doubling the Gaussian changes the value at 100 K by 16%."]}}, "dielectric_response": {"method": "Perturbation theory in r²SCAN+rVV10 by our DFT code, on a shifted 2×2×2 mesh, with the ions' part from the harmonic modes at Γ. One soft mode can dominate that part in a cell.", "known_error": "These weren't themselves checked against measurements. In 356 oxide cells both constants were a median 2% above those of a method in VASP, whose static constant erred by about 25% against measured oxides. That one was 1.6 to 1.8 times too high for five of nine films with much La or Zr, and only 0.4 to 0.6 of the four highest measured constants, those of Nb₂O₅, SrTa₂O₆, LaLuO₃ and a bismuth borate.", "electronic_dielectric_constant": 3.37, "static_dielectric_constant": 6.71, "mean_born_charges_e": {"B": 2.04, "N": -2.22, "O": -1.88, "Si": 3.29}}, "notes_on_the_results": {"caution": ["In this cell, as last relaxed in r²SCAN+rVV10 by our DFT code, boron has only two neighbours within 2 Å at 1 of 7 sites. The learned potential's fast quench often leaves such atoms, which a real glass needn't have. In r²SCAN+rVV10, cells with them typically have a harmonic mode at 1,800 to 2,100 cm⁻¹, which cells without them lack."]}, "run_times": ["r²SCAN+rVV10 relaxation, perturbation theory with a field and Allen–Feldman sums in our DFT code (99 atoms): 341 s on 16 vCPUs (AMD EPYC)."]}